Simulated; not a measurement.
{"formula": "YMnCoP2", "space_group": "I-4m2", "property": "magnetic ground state among collinear orders", "method": {"name": "r²SCAN", "program": "dft", "known_error": "On metals of V to Ni other than oxides and halides in our tests, it told rightly whether a magnet has a net moment or is an antiferromagnet in 82 of 96, made strong magnets' net moments 14% too large on average, and gave moments to 13 of 22 that have no magnetic order."}, "notes": ["r²SCAN puts the magnetic metals Cr, Fe and Co too low in energy beside many of their compounds, so one that has been made can seem unstable, most of all where that element is among its competing phases."], "structure": {"cell": {"a": 3.807, "c": 9.596}, "sites": [["Y", "2a", 0, 0, 0], ["Mn", "2c", 0, 0.5, 0.25], ["Co", "2d", 0, 0.5, 0.75], ["P", "4e", 0, 0, 0.3657]], "relaxed_in": "r²SCAN", "starting_structure": "a calculated one from the Alexandria database"}, "values": {"magnetic_order": "none", "kind_of_order_is_decided_in_this_method": true, "net_moment_μB_per_formula_unit": 0.0}, "ground_state": {"method": "r²SCAN", "program": "dft", "energy_above_hull_meV_per_atom": 181}, "notes_on_the_results": {"notes": ["No lower state came from starting with parallel or opposed spins."]}}